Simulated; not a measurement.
{"formula": "TbFe3(BO3)4", "space_group": "P3_121", "property": "effective masses", "method": {"name": "r²SCAN+U without spin–orbit coupling or phonons, as the bare bands' conductivity masses, averaged over each edge's carriers at 300 K", "program": "Our DFT code and BoltzTraP2 26.3.1"}, "notes": ["A carrier's mass is the harmonic mean over directions.", "The distance to the next band is the least at one k-point, among the states within 0.1 eV of the edge.", "Real 4f levels, which are left out, can lie within the gap, and then take the place of a band edge.", "The moments are held in their order, which a real crystal may have lost at 300 K. Another order, even of nearly the same energy, can halve or double a heavy mass.", "Values are capped at 50 mₑ. A heavier mass is only rough, and the interpolation's noise can make it far too light.", "These masses can depend strongly on the U, and with the same U two codes differed by a quarter in one of our tests. Real carriers in such a crystal may hop as small polarons, which are left out.", "The remaining notes are on the crystal's structure and ground state.", "Tb is calculated as trivalent, with its 4f electrons held in the core, so their moment and levels are left out. Its PAW file is pslibrary's, regenerated with an added f projector that was set by agreement with VASP.", "Tb's filled 4f level can really lie above the anions' bands, and narrow the gap greatly.", "In our tests on oxides, the gap in r²SCAN with a U missed measured ones by 0.5 eV on average, and was about as often too wide as too narrow.", "r²SCAN+U can choose the wrong magnetic order, or give one to a crystal that really has none."], "caution": "Some of these results are doubtful; see the notes after them.", "values": {"electron_mass_mₑ": "over 50", "electron_masses_by_direction_mₑ": {"in the ab plane": "over 50", "along c": "over 50"}, "electron_density_of_states_mass_mₑ": 23, "effective_density_of_conduction_states_at_300_K_per_cm3": 2.7e+21, "distance_to_the_next_conduction_band_of_its_spin_eV": 0.0, "hole_mass_mₑ": 4.4, "hole_masses_by_direction_mₑ": {"in the ab plane": 4.0, "along c": 5.7}, "hole_density_of_states_mass_mₑ": 4.2, "effective_density_of_valence_states_at_300_K_per_cm3": 2.2e+20, "distance_to_the_next_valence_band_of_its_spin_eV": 0.0}, "structure": {"cell": {"a": 9.535, "c": 7.578}, "sites": [["Tb", "3a", 0.3352, 0, "1/3"], ["Fe", "3a", 0.8835, 0, "1/3"], ["Fe", "6c", 0.2107, 0.663, 0.9869], ["B", "3b", 0.3317, 0, "5/6"], ["B", "3b", 0.7784, 0, "5/6"], ["B", "6c", 0.127, 0.6775, 0.4829], ["O", "3b", 0.1877, 0, "5/6"], ["O", "3b", 0.9221, 0, "5/6"], ["O", "6c", 0.0053, 0.5313, 0.8534], ["O", "6c", 0.1224, 0.8171, 0.5113], ["O", "6c", 0.1452, 0.4747, 0.1562], ["O", "6c", 0.1471, 0.7852, 0.1467], ["O", "6c", 0.2793, 0.699, 0.4544]], "relaxed_in": "r²SCAN+U (U = 2.5 eV on Fe)", "starting_structure": "a calculated one from the Materials Project"}, "ground_state": {"method": "r²SCAN+U", "program": "our DFT code", "energy_above_hull_meV_per_atom": 18, "magnetic_order_without_4f_moments": "antiferromagnetic"}, "notes_on_the_results": {"notes": ["Electrons: 95 mₑ in the ab plane and 85 along c, with a harmonic mean of 91. Their density-of-states mass, with all bands and valleys, is 22.8 mₑ. At the edge's own wavevector, the next band of its spin lies 0.03 eV higher. Among the states within 0.1 eV of the edge, that vertical distance falls to zero.", "The magnetic cell is twice as large as the crystal's primitive cell. That folds the bands, so the next band can be the same one, brought from another wavevector."], "on_the_method": {"known_error": "We have no test on magnets or on bands as narrow as its electrons' and holes', whose masses depend strongly on the functional and the U, and whose real carriers often hop as small polarons."}}, "run_times": {"this_property": ["Our DFT code, r²SCAN+U single point with band energies, 9 runs (120 atoms, 36 k-points, spin-polarised): from 2.0 min (bands at 12 k-points) to 33 min (bands at 108 k-points) on 16 vCPUs, summing to 2.3 h.", "BoltzTraP2, band interpolation and Boltzmann transport (120 atoms, 82 bands, 158 irreducible k-points): 6 s on 4 vCPUs (AMD EPYC).", "Together these used 36 vCPU-hours."]}}